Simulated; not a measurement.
{"formula": "La2Sb5", "space_group": "P2_1/m", "property": "electric field gradients and quadrupole couplings", "method": {"name": "r²SCAN+rVV10", "program": "dft", "known_error": "In our tests on 74 crystals, 83 quadrupole couplings of various elements lay typically 10% from the measured ones, and within 25% four times in five, though small ones can be far off."}, "notes": ["The gradients are for atoms at rest. Vzz is the tensor's principal value of largest size. A coupling is the size of eQVzz/h, for the isotope's tabulated quadrupole moment Q (Stone, IAEA, INDC(NDS)-0833, 2021). A site's number counts its element's sites in the structure's order.", "Spin–orbit coupling is left out, which can move the gradients at and beside Sb. In our tests it moved some heavy elements' by next to nothing, and Bi's in Bi₂Se₃ by over half."], "caution": "Some of these results are doubtful; see the notes after them.", "structure": {"cell": {"a": 13.726, "b": 4.296, "c": 15.624, "beta": 102.99}, "sites": [["La", "2e", 0.0509, 0.25, 0.3723], ["La", "2e", 0.3344, 0.25, 0.5804], ["La", "2e", 0.3358, 0.25, 0.8539], ["La", "2e", 0.6125, 0.25, 0.7733], ["Sb", "2e", 0.0321, 0.25, 0.1267], ["Sb", "2e", 0.1389, 0.25, 0.6739], ["Sb", "2e", 0.2842, 0.25, 0.0521], ["Sb", "2e", 0.2943, 0.25, 0.3582], ["Sb", "2e", 0.5718, 0.25, 0.2629], ["Sb", "2e", 0.5771, 0.25, 0.5548], ["Sb", "2e", 0.582, 0.25, 0.9746], ["Sb", "2e", 0.8537, 0.25, 0.4725], ["Sb", "2e", 0.8538, 0.25, 0.1886], ["Sb", "2e", 0.8603, 0.25, 0.7676]], "relaxed_in": "r²SCAN+rVV10", "starting_structure": "a guess, made by putting other elements into another crystal's structure, and relaxing or resizing it with learned potentials"}, "values": {"sites": {"La1": {"Vzz_1e21_V_per_m2": 4.2, "asymmetry": 0.71, "isotope": "139La", "quadrupole_coupling_size_MHz": 20.9, "highest_NQR_line_MHz": 4.24}, "La2": {"Vzz_1e21_V_per_m2": 2.4, "asymmetry": 0.08, "isotope": "139La", "quadrupole_coupling_size_MHz": 11.9, "highest_NQR_line_MHz": 2.56}, "La3": {"Vzz_1e21_V_per_m2": 3.9, "asymmetry": 0.96, "isotope": "139La", "quadrupole_coupling_size_MHz": 19.4, "highest_NQR_line_MHz": 3.76}, "La4": {"Vzz_1e21_V_per_m2": -1.9, "asymmetry": 0.45, "isotope": "139La", "quadrupole_coupling_size_MHz": 9.47, "highest_NQR_line_MHz": 1.99}, "Sb1": {"Vzz_1e21_V_per_m2": -10.2, "asymmetry": 0.42, "Vzz_axis": "at 67° to its shortest bond (to Sb)", "isotope": "121Sb", "quadrupole_coupling_size_MHz": 134, "highest_NQR_line_MHz": 38.9}, "Sb2": {"Vzz_1e21_V_per_m2": -52.3, "asymmetry": 0.12, "Vzz_axis": "at 89° to its shortest bond (to Sb)", "isotope": "121Sb", "quadrupole_coupling_size_MHz": 687, "highest_NQR_line_MHz": 205}, "Sb3": {"Vzz_1e21_V_per_m2": -47.0, "asymmetry": 0.18, "Vzz_axis": "at 87° to its shortest bond (to Sb)", "isotope": "121Sb", "quadrupole_coupling_size_MHz": 617, "highest_NQR_line_MHz": 184}, "Sb4": {"Vzz_1e21_V_per_m2": -43.8, "asymmetry": 0.11, "Vzz_axis": "at 89° to its shortest bond (to Sb)", "isotope": "121Sb", "quadrupole_coupling_size_MHz": 575, "highest_NQR_line_MHz": 172}, "Sb5": {"Vzz_1e21_V_per_m2": 2.95, "asymmetry": 0.34, "Vzz_axis": "at 65° to its shortest bond (to La)", "isotope": "121Sb", "quadrupole_coupling_size_MHz": 38.8, "highest_NQR_line_MHz": 11.4}, "Sb6": {"Vzz_1e21_V_per_m2": -45.6, "asymmetry": 0.08, "Vzz_axis": "at 89° to its shortest bond (to Sb)", "isotope": "121Sb", "quadrupole_coupling_size_MHz": 599, "highest_NQR_line_MHz": 179}, "Sb7": {"Vzz_1e21_V_per_m2": -44.5, "asymmetry": 0.17, "Vzz_axis": "at 90° to its shortest bond (to Sb)", "isotope": "121Sb", "quadrupole_coupling_size_MHz": 585, "highest_NQR_line_MHz": 174}, "Sb8": {"Vzz_1e21_V_per_m2": -16.2, "asymmetry": 0.8, "Vzz_axis": "at 84° to its shortest bond (to Sb)", "isotope": "121Sb", "quadrupole_coupling_size_MHz": 213, "highest_NQR_line_MHz": 58.2}, "Sb9": {"Vzz_1e21_V_per_m2": 20.6, "asymmetry": 0.54, "Vzz_axis": "at 23° to its shortest bond (to Sb)", "isotope": "121Sb", "quadrupole_coupling_size_MHz": 270, "highest_NQR_line_MHz": 77.1}, "Sb10": {"Vzz_1e21_V_per_m2": -44.1, "asymmetry": 0.13, "Vzz_axis": "at 90° to its shortest bond (to Sb)", "isotope": "121Sb", "quadrupole_coupling_size_MHz": 579, "highest_NQR_line_MHz": 173}}}, "ground_state": {"method": "r²SCAN+rVV10", "program": "dft", "energy_above_hull_meV_per_atom": 0, "magnetic_order": "none"}, "notes_on_the_results": {"notes": ["At Sb1, a coarser mesh of k-points changes the gradient by 9%.", "By Löwdin's projections, Sb2's p orbital along the axis of Vzz holds 1.39 electrons, and the two across it 0.91 each on average; Sb3's p orbital along the axis of Vzz holds 1.44 electrons, and the two across it 0.97 each on average; Sb6's p orbital along the axis of Vzz holds 1.42 electrons, and the two across it 0.98 each on average. These counts move charge from anions to cations, so they compare only between sites with like neighbours, and to about 0.03 electron. In our tests such counts followed large changes of a gradient, but not always those of about 10%.", "At La1, La2, La3 and La4, a coarser mesh of k-points may change the gradient by up to a quarter, or by 0.04 × 10²¹ V/m² where it is small.", "Where the asymmetry is near 1, Vzz's sign and axis say little.", "The remaining notes are on the crystal's structure and ground state.", "The ground state's bands, in r²SCAN+rVV10, touch or overlap only slightly, and that functional can close a real gap."]}, "run_times": {"this_property": ["r²SCAN+rVV10 single point with electric field gradients, 2 runs (28 atoms): 57 s (60 k-points) and 83 s (120 k-points) on 16 vCPUs (Intel Xeon).", "r²SCAN+rVV10 single point (28 atoms, 108 k-points): 2.7 min on 16 vCPUs (Intel Xeon).", "Together these used 81 vCPU-minutes."]}}